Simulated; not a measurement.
{"formula": "SrCu2SiS4", "space_group": "I222", "property": "piezoelectric response", "method": {"name": "r²SCAN, from the Berry phases and stresses of strained cells, the Born charges and the vibrations at Γ, at 0 K", "program": "dft", "known_error": "In our tests of r²SCAN on three crystals like wurtzite, d₃₃ was 2 to 20% from the measured one, and a soft crystal's coefficients, or those whose electrons' and atoms' parts largely cancel, can be much further off."}, "notes": ["The remaining notes are on the crystal's structure and ground state.", "r²SCAN puts Cu's and Ag's filled d levels too high, so such a compound's gap is typically 0.6 to 1.1 eV too narrow, and can close."], "structure": {"cell": {"a": 6.17, "b": 6.789, "c": 7.741}, "sites": [["Sr", "2a", 0, 0, 0], ["Cu", "4j", 0, 0.5, 0.179], ["Si", "2c", 0, 0, 0.5], ["S", "8k", 0.2008, 0.1801, 0.34]], "relaxed_in": "r²SCAN", "starting_structure": "a calculated one from the Alexandria database"}, "values": {"largest_longitudinal_e_C_per_m2": null, "largest_longitudinal_d_pC_per_N": null, "largest_shear_d_pC_per_N": null, "size_of_hydrostatic_d_pC_per_N": null, "largest_longitudinal_g_mV_m_per_N": null, "largest_thickness_coupling_k2_percent": null, "largest_shear_thickness_coupling_k2_percent": null, "largest_clamped_film_e31f_C_per_m2": null, "largest_harvesting_figure_GPa": null, "e_C_per_m2": null, "d_pC_per_N": null}, "ground_state": {"method": "r²SCAN", "program": "dft", "energy_above_hull_meV_per_atom": 39, "magnetic_order": "none"}, "notes_on_the_results": {"notes": ["No reliable coefficients were found. A vibration at Γ is imaginary, at 46i cm⁻¹, so in r²SCAN the crystal would distort, unless zero-point motion or heat holds it. The response to a strain is given only at a minimum. That vibration's kinetic energy is 93% Cu. Moving the atoms along the vibration at 46i cm⁻¹ would lower the space group to C2."]}, "run_times": {"this_property": ["r²SCAN DFPT Γ-point phonons, permittivity and Born charges with their ground state (8 atoms, 5×5×5 k-mesh, further k-points of its own for the field's response): 60 s on 16 vCPUs (Intel Xeon)."]}}